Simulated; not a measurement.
{"material": "amorphous SiO₂/largely crystalline HfO₂ with an oxide layer of 75% Tc and 25% B", "family": "dipole layers between amorphous silica and largely crystalline hafnia", "design": {"dopant": "B", "codopant": "Tc", "share": 75}, "added_cations_1e14_per_cm2": {"B": 1.81, "Tc": 5.44}, "method": "Learned potentials made this structure. NEP89 quenched the two films, and PET-MAD relaxed them, and then, with every mass set to 25 u, melted the middle of the stack at 5000 K, held it at 3200 K for 4.5 ps, cooled it to 1400 K in 9 ps and then to 100 K, and relaxed it. r²SCAN at 500 eV (PAW, Γ point, dipole correction) then relaxed it for up to 12 steps, towards 0.12 eV/Å. Atoms tagged 0 stayed where the potentials put them, and those tagged 2 moved as one body. The undoped stacks' and crystalline oxides' values were calculated beforehand in the DFT code, with the same PAW files. A threshold shift is the vacuum step of a blank, which is the same stack with a layer of HfO₂, less this stack's. In trials with Tc alone, no chain of bonds joined the silica to the hafnia in 8 of 11 cells. The shift of such a cell is that of two separate faces with the oxide between them, and not of a bonded gate stack.", "check_against_measurements": "This method missed its check: for six elements, differences between mean shifts were 0.32 V off, where 0.25 was allowed and predicting no change gives 0.44. That supports a large change's direction, and not its size. The other quantities are unchecked. No measured shift was compared for B. No measured shift was compared for Tc.", "limits": "There is no silicon channel, gate metal or fixed charge, and the layer was put at the interface by hand. The potentials have no explicit long-range electrostatics. PET-MAD's energies favour large dipoles more than r²SCAN's do, so it probably exaggerates differences between layers. The slab's free faces can set its gap. The melt's height is fixed by an assumed volume for each oxide, which the added thickness mostly repeats.", "note": "This is one small glass. Its step scatters from glass to glass by 0.6 to 1.2 V, depending on the layer, so only the mean of many is a prediction. A state's shares are as the DFT code divides it among the atoms, and another division would give other shares.", "zero_of_the_shifts": "The blank only adds HfO₂ to HfO₂, which should shift nothing, yet its vacuum step lies 0.26 ± 0.05 V from that of the stack with no layer, for an unknown cause. So the zero of these shifts is unsure by about that much, and those from the blank were mostly more negative than the measured ones.", "r2SCAN": {"vacuum_step_hafnia_less_silica_eV": -1.036, "slab_gap_eV": 1.27, "highest_filled_state_shares": {"O": 0.95, "Si": 0.0, "Hf": 0.05, "Tc": 0.0, "B": 0.0}, "lowest_empty_state_shares": {"O": 0.49, "Si": 0.0, "Hf": 0.04, "Tc": 0.48, "B": 0.0}, "threshold_shift_V": -0.644, "largest_force_left_eV_per_angstrom": 0.111, "dopants": {"B": {"effective_coordination_number": 2.45, "oxygen_bond_angstrom": 1.313, "share_of_its_oxygens_on_Si": 0.6, "share_of_its_oxygens_on_Hf": 0.2}, "Tc": {"effective_coordination_number": 3.9, "oxygen_bond_angstrom": 1.709, "share_of_its_oxygens_on_Si": 0.08, "share_of_its_oxygens_on_Hf": 0.42}}, "Si_O_Si_bridges": 44, "oxygens_on_one_Si": 8, "O_O_bonds": 0}, "structure_from_the_learned_potentials": {"cell_angstrom": [10.5, 10.5, 32.0], "elements": "O O Si O O Si O Si Si O O O Si O O O O O O O O O O Si O O O O O Si Si O Si Si O O O O Si O O O O Si Si O Si Si Si O O Si Si O Si O O O Si O O O Si O Si O O Si O O O Si O O Hf O O O Hf O Hf O O O O O O Hf O O Hf O O O O O Hf O Hf O Hf O Hf O Hf Hf O Hf Hf Hf O Hf O O Hf O O Hf O Hf O Hf O O O O O O O O Hf Hf O Hf O O O O Hf O Hf O O O O O Tc O O B O Tc O O O O O O O O Tc O O O O O B O O Tc Tc Tc O O O O", "tags": "10111001000001111011110001100110010111100010001010000010110100100001101012122121121112211211112112221122221222212121212211221221111211122221121211111111111111111111111111111111", "positions_angstrom": [[6.753, 7.656, 11.678], [4.267, 9.809, 9.011], [2.232, 1.354, 11.902], [10.093, 3.082, 14.03], [0.751, 1.978, 11.969], [1.011, 0.326, 6.964], [6.202, 9.382, 7.091], [7.795, 0.168, 12.155], [4.406, 6.244, 7.432], [1.91, 1.123, 5.862], [3.037, 5.492, 7.823], [6.726, 3.792, 5.403], [10.164, 8.204, 6.851], [1.168, 6.5, 10.086], [9.031, 0.89, 12.923], [7.591, 3.324, 16.713], [8.838, 3.209, 11.707], [7.624, 4.59, 7.821], [2.313, 9.049, 10.56], [6.756, 9.83, 13.086], [3.263, 2.456, 12.527], [2.707, 1.089, 10.372], [8.337, 10.475, 8.081], [10.288, 6.881, 9.392], [7.386, 8.302, 9.13], [2.024, 4.057, 9.639], [8.46, 9.578, 11.151], [5.408, 3.419, 7.685], [9.9, 5.67, 8.386], [2.856, 9.042, 12.095], [5.851, 8.491, 12.767], [10.489, 1.35, 7.669], [3.357, 1.663, 6.389], [2.059, 5.305, 10.674], [8.288, 2.269, 6.749], [1.626, 5.119, 12.293], [3.493, 5.981, 11.172], [5.561, 3.312, 13.121], [7.922, 8.131, 10.644], [9.252, 4.658, 5.899], [2.946, 2.609, 7.67], [0.332, 9.541, 6.238], [4.473, 9.0, 12.082], [2.288, 4.052, 7.998], [7.985, 3.82, 6.431], [8.599, 2.178, 9.385], [7.718, 2.662, 10.649], [4.647, 9.438, 7.47], [2.782, 10.199, 9.525], [0.233, 6.815, 6.216], [1.908, 10.267, 8.188], [6.268, 4.406, 8.674], [8.918, 1.454, 7.987], [4.84, 5.424, 6.067], [6.88, 6.699, 19.318], [10.433, 8.205, 8.465], [2.283, 7.74, 12.856], [6.618, 3.753, 10.118], [7.622, 9.087, 7.744], [9.16, 7.088, 10.543], [4.16, 0.255, 6.617], [5.475, 5.844, 8.641], [9.804, 2.285, 12.639], [4.175, 7.852, 7.223], [10.364, 5.351, 6.854], [8.543, 8.26, 6.691], [1.026, 4.237, 6.997], [2.834, 6.204, 12.692], [5.435, 7.63, 14.077], [4.233, 2.712, 5.473], [7.025, 1.341, 11.31], [5.255, 3.833, 6.088], [2.089, 1.227, 15.977], [6.687, 0.769, 26.537], [9.384, 8.241, 21.038], [6.69, 4.268, 26.547], [1.436, 0.767, 26.537], [0.377, 0.803, 23.005], [2.731, 9.509, 26.168], [7.571, 1.037, 15.292], [1.364, 6.227, 22.437], [9.457, 2.516, 24.778], [2.875, 5.753, 21.095], [2.598, 2.486, 18.473], [8.102, 9.811, 21.204], [9.128, 7.768, 26.589], [6.735, 6.015, 24.585], [5.183, 9.675, 19.01], [0.971, 0.16, 18.355], [6.732, 9.518, 24.58], [4.179, 7.37, 21.164], [3.047, 3.112, 21.406], [9.642, 8.549, 18.811], [5.416, 7.543, 22.904], [6.736, 2.525, 24.583], [0.493, 9.407, 20.884], [2.644, 4.218, 19.673], [1.484, 6.013, 24.585], [2.734, 2.512, 26.171], [6.688, 7.77, 26.538], [1.229, 2.507, 22.289], [1.461, 5.6, 18.492], [7.983, 9.515, 26.164], [4.204, 9.511, 24.778], [0.07, 0.766, 25.064], [7.984, 2.514, 26.168], [5.922, 6.243, 20.595], [7.984, 6.015, 26.17], [2.732, 6.01, 26.173], [0.069, 7.765, 25.064], [3.877, 7.762, 26.595], [1.526, 9.659, 22.473], [3.882, 4.261, 26.597], [6.519, 8.144, 18.792], [5.318, 7.763, 25.067], [3.795, 7.953, 19.192], [4.206, 6.013, 24.784], [4.493, 1.639, 21.617], [1.435, 7.762, 26.54], [0.073, 4.266, 25.068], [5.474, 4.437, 22.945], [6.684, 9.325, 22.428], [9.128, 0.763, 26.589], [9.455, 9.517, 24.772], [4.775, 0.976, 19.858], [3.876, 0.757, 26.591], [1.486, 2.522, 24.584], [3.951, 5.139, 18.506], [0.626, 4.317, 22.922], [5.23, 9.151, 20.991], [6.707, 5.881, 22.554], [5.323, 4.265, 25.071], [1.543, 8.083, 17.31], [3.128, 6.733, 17.734], [8.413, 6.516, 19.815], [4.208, 2.515, 24.784], [1.482, 9.513, 24.581], [9.132, 4.264, 26.591], [5.318, 0.763, 25.065], [2.706, 7.943, 22.37], [10.182, 5.25, 19.346], [1.439, 4.265, 26.546], [0.175, 7.852, 22.941], [9.456, 6.015, 24.781], [0.705, 3.766, 20.289], [7.946, 7.593, 22.408], [0.69, 3.962, 15.21], [4.163, 6.995, 16.046], [3.637, 10.247, 17.726], [4.469, 6.882, 14.725], [7.376, 5.631, 15.305], [8.224, 3.112, 21.062], [9.997, 9.705, 16.298], [5.574, 0.582, 22.915], [2.351, 10.46, 12.735], [6.66, 2.446, 21.132], [0.147, 6.451, 20.847], [2.756, 0.737, 22.101], [9.492, 2.084, 21.522], [9.252, 5.494, 17.404], [0.285, 9.26, 17.704], [6.575, 5.608, 18.096], [5.102, 10.225, 15.283], [7.43, 8.806, 15.783], [8.282, 4.533, 22.074], [0.308, 3.427, 16.767], [4.457, 2.875, 12.85], [8.541, 3.723, 19.459], [4.544, 2.157, 16.616], [6.658, 10.295, 15.968], [3.194, 1.384, 17.225], [7.688, 4.985, 16.808], [0.439, 5.625, 15.161], [2.329, 3.706, 14.96], [3.754, 5.945, 13.972], [6.46, 0.109, 17.733]]}, "structure_after_r2SCAN": {"cell_angstrom": [10.5, 10.5, 32.0], "elements": "O O Si O O Si O Si Si O O O Si O O O O O O O O O O Si O O O O O Si Si O Si Si O O O O Si O O O O Si Si O Si Si Si O O Si Si O Si O O O Si O O O Si O Si O O Si O O O Si O O Hf O O O Hf O Hf O O O O O O Hf O O Hf O O O O O Hf O Hf O Hf O Hf O Hf Hf O Hf Hf Hf O Hf O O Hf O O Hf O Hf O Hf O O O O O O O O Hf Hf O Hf O O O O Hf O Hf O O O O O Tc O O B O Tc O O O O O O O O Tc O O O O O B O O Tc Tc Tc O O O O", "tags": "10111001000001111011110001100110010111100010001010000010110100100001101012122121121112211211112112221122221222212121212211221221111211122221121211111111111111111111111111111111", "positions_angstrom": [[6.752, 7.697, 11.658], [4.267, 9.809, 9.011], [2.221, 1.32, 11.913], [10.114, 3.087, 14.031], [0.763, 1.995, 11.966], [1.011, 0.326, 6.964], [6.202, 9.382, 7.091], [7.816, 0.193, 12.125], [4.406, 6.244, 7.432], [1.91, 1.123, 5.862], [3.037, 5.492, 7.823], [6.726, 3.792, 5.403], [10.164, 8.204, 6.851], [1.163, 6.49, 10.091], [9.054, 0.899, 12.899], [7.737, 3.786, 16.542], [8.851, 3.227, 11.703], [7.624, 4.59, 7.821], [2.315, 9.014, 10.539], [6.767, 9.882, 13.061], [3.273, 2.372, 12.576], [2.698, 1.062, 10.383], [8.337, 10.475, 8.081], [10.288, 6.881, 9.392], [7.386, 8.302, 9.13], [2.025, 4.047, 9.634], [8.478, 9.596, 11.127], [5.408, 3.419, 7.685], [9.9, 5.67, 8.386], [2.852, 9.023, 12.075], [5.861, 8.558, 12.728], [10.489, 1.35, 7.669], [3.357, 1.663, 6.389], [2.074, 5.302, 10.658], [8.288, 2.269, 6.749], [1.697, 5.094, 12.285], [3.519, 5.982, 11.111], [5.598, 3.048, 13.281], [7.935, 8.148, 10.637], [9.252, 4.658, 5.899], [2.946, 2.609, 7.67], [0.332, 9.541, 6.238], [4.472, 9.053, 12.054], [2.288, 4.052, 7.998], [7.985, 3.82, 6.431], [8.599, 2.178, 9.385], [7.73, 2.678, 10.645], [4.647, 9.438, 7.47], [2.78, 10.183, 9.524], [0.233, 6.815, 6.216], [1.908, 10.267, 8.188], [6.268, 4.406, 8.674], [8.918, 1.454, 7.987], [4.84, 5.424, 6.067], [7.043, 7.044, 19.278], [10.433, 8.205, 8.465], [2.336, 7.705, 12.842], [6.625, 3.766, 10.122], [7.622, 9.087, 7.744], [9.163, 7.094, 10.542], [4.16, 0.255, 6.617], [5.475, 5.844, 8.641], [9.815, 2.298, 12.632], [4.175, 7.852, 7.223], [10.364, 5.351, 6.854], [8.543, 8.26, 6.691], [1.026, 4.237, 6.997], [2.911, 6.183, 12.652], [5.474, 7.723, 14.051], [4.233, 2.712, 5.473], [7.036, 1.355, 11.284], [5.255, 3.833, 6.088], [2.124, 1.439, 15.914], [6.89, 1.024, 26.484], [9.607, 8.56, 21.019], [6.893, 4.524, 26.493], [1.639, 1.022, 26.484], [0.554, 1.057, 22.945], [2.934, 9.765, 26.115], [7.643, 1.258, 15.222], [1.53, 6.5, 22.366], [9.66, 2.772, 24.724], [3.035, 6.032, 21.048], [2.745, 2.827, 18.343], [8.31, 10.11, 21.206], [9.331, 8.024, 26.536], [6.938, 6.271, 24.532], [5.304, 10.024, 19.037], [1.02, 0.53, 18.335], [6.935, 9.774, 24.526], [4.355, 7.641, 21.101], [3.167, 3.399, 21.302], [9.84, 8.808, 18.791], [5.598, 7.774, 22.852], [6.939, 2.781, 24.53], [0.731, 9.712, 20.856], [2.762, 4.519, 19.608], [1.687, 6.268, 24.532], [2.937, 2.768, 26.118], [6.891, 8.025, 26.485], [1.461, 2.745, 22.33], [1.613, 5.974, 18.375], [8.186, 9.771, 26.11], [4.407, 9.767, 24.724], [0.273, 1.022, 25.01], [8.187, 2.77, 26.114], [6.098, 6.512, 20.533], [8.187, 6.271, 26.117], [2.935, 6.266, 26.119], [0.272, 8.021, 25.011], [4.08, 8.018, 26.542], [1.783, 9.952, 22.438], [4.085, 4.516, 26.544], [6.689, 8.515, 18.826], [5.521, 8.018, 25.014], [3.962, 8.291, 19.157], [4.409, 6.269, 24.731], [4.734, 2.058, 21.682], [1.638, 8.018, 26.487], [0.276, 4.522, 25.014], [5.685, 4.643, 22.843], [6.867, 9.598, 22.381], [9.331, 1.019, 26.535], [9.658, 9.772, 24.718], [4.945, 1.296, 19.962], [4.079, 1.013, 26.537], [1.689, 2.778, 24.531], [4.108, 5.479, 18.513], [0.81, 4.577, 22.861], [5.394, 9.418, 20.988], [6.896, 6.148, 22.496], [5.526, 4.521, 25.018], [1.741, 8.509, 17.268], [3.263, 7.04, 17.71], [8.57, 6.808, 19.749], [4.412, 2.771, 24.73], [1.685, 9.769, 24.528], [9.335, 4.519, 26.538], [5.521, 1.019, 25.012], [2.892, 8.208, 22.323], [10.346, 5.631, 19.23], [1.642, 4.521, 26.492], [0.366, 8.141, 22.888], [9.659, 6.271, 24.728], [0.817, 4.159, 20.14], [8.126, 7.844, 22.332], [0.714, 4.093, 15.104], [4.174, 7.09, 15.956], [3.748, 10.628, 17.752], [4.52, 6.94, 14.655], [7.533, 6.105, 15.18], [8.48, 3.407, 20.938], [10.091, 9.989, 16.275], [5.776, 0.86, 22.876], [2.288, 10.412, 12.722], [6.953, 2.673, 21.044], [0.332, 6.773, 20.774], [3.0, 1.092, 22.216], [9.753, 2.376, 21.362], [9.403, 5.92, 17.262], [0.422, 9.602, 17.671], [6.728, 6.034, 17.97], [5.177, 10.418, 15.278], [7.506, 9.041, 15.844], [8.486, 4.781, 22.001], [0.36, 3.706, 16.709], [4.476, 2.697, 12.963], [8.707, 4.051, 19.344], [4.611, 2.421, 16.397], [6.736, 10.541, 15.946], [3.283, 1.698, 17.1], [7.836, 5.441, 16.674], [0.391, 5.729, 14.892], [2.359, 3.866, 14.87], [3.891, 5.952, 13.89], [6.529, 0.44, 17.692]]}, "run_times": ["melt and quench of 2 cells with the learned potential PET-MAD, 64 runs (176 atoms): 3,810 to 7,221 s each on 4 vCPUs (AMD EPYC).", "r²SCAN relaxation, 127 runs (176 atoms): 197 to 989 s each on 16 vCPUs (AMD EPYC, Intel Xeon).", "HSE06 single point, 3 runs (176 atoms): 1,290 to 1,454 s each on 16 vCPUs (AMD EPYC, Intel Xeon)."]}